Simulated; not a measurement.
{"material": "amorphous Si₀.₉B₀.₁O₁.₄₂N₀.₃₅ on GaN", "family": "amorphous insulators on GaN and silicon carbide", "design": {"channel": "GaN", "host": "Si", "guest": "B", "share": 0.1, "nitrogen": 0.2}, "what": "band alignment of amorphous Si₀.₉B₀.₁O₁.₄₂N₀.₃₅ on GaN(0001)", "method": "The line-up is the mean of 10 stacks in r²SCAN, and the insulator's edges are the median of 6 vibrating cells in dielectric-dependent PBE0. All were quenched with the learned potential PET-MAD. The channel's edges are HSE06's, with spin–orbit coupling. The code is our DFT code, but for the channel's lattice and spin–orbit shift and the permittivity, which are VASP's. The interfaces are abrupt, with no interlayer. A stack has a gap if r²SCAN gives it over 0.3 eV at its one k-point. The others are averaged in, and the barriers are unsound if they are the majority. The optical permittivity is from r²SCAN in VASP.", "check_against_measurements": {"summary": "Barriers for holes were compared with 18 photoemission values from three groups, mostly of simple oxides on GaN. A change of insulator within one group's values was 0.63 eV off, against 1.03 eV for predicting no change, but among the metal oxides alone it was hardly better than predicting no change. Barriers for electrons failed the same check (1.6 eV off, no better than no change), and oxynitrides, the interface's own dipole and the other properties are unchecked.", "properties": {"barrier for holes": {"bar": "missed, with an error in a change of 0.63 eV, where 0.5 was allowed and predicting no change gives 1.03", "least_change_taken_as_resolved": "0.65 eV"}}, "failed": {"barrier for electrons": "an error in a change of 1.63 eV, against a bar of 0.50 and 1.60 for predicting no change"}}, "known_limit": "Against 12 measured cases on GaN and SiC, ten of this method's conduction edges were within about 0.8 eV, as often high as low. MgO's was about 3 eV too low, and that of an oxide of Al and Ti 1.5 eV too high. So a change in the barrier for electrons between insulators was no better than predicting none.", "caveats": ["By our own rule, a cell is partly crystallised if its cations' strongest Bragg peak is over half a perfect crystal's. Glassy ones have 0.15 to 0.4 of it, and some lie between.", "The hybrid's gaps of these glasses can miss those of real films by about 2 eV either way. Silica's is 9.9 eV against a measured 8.9 (Afanas'ev and Stesmans, 2000), and MgO's barriers on GaN are 2.3 eV for holes and 0.1 for electrons, against a measured 1.2 and 2.8 (Supardan and colleagues, 2019)."], "against_photoemission": "This very pair wasn't compared. In the check's SiO₂ on GaN, the barrier for holes is within 0.1 eV of the median of 2 series of measurements (whose values span 1.2 eV). Nitrogen moves the valence edge, and this design may miss by another amount.", "percent_of_stacks_with_a_gap": 30.0, "channel_gap_ev": 3.154, "values": {"electron_barrier_ev": null, "hole_barrier_ev": null, "insulator_gap_ev": 7.798, "density_g_cm3": 2.313, "optical_permittivity": 2.412}, "standard_errors_of_sampling": {"electron_barrier_ev": 0.349, "hole_barrier_ev": 0.189, "insulator_gap_ev": 0.323, "density_g_cm3": 0.04, "optical_permittivity": 0.026}, "partly_crystallised_but_counted_with_the_rest": {"stacks": "0 of 10", "cells_of_the_glass": "0 of 6"}, "definitions": "The barrier for holes is the channel's valence edge less the insulator's, and that for electrons is the insulator's conduction edge less the channel's. By our own rule, the glass's valence edge passes over one filled level for every 20 anions, which in oxides usually puts it 0.2 to 0.7 eV under the highest, and with nitrogen can put it further. Its conduction edge passes over up to as many empty levels that are spread over fewer than ten atoms.", "notes_on_the_results": {"why_null": "Most of this design's stacks have no gap, so charge can cross their interfaces and pin the line-up. The mean barriers are left null, as are those of each stack with no gap."}, "run_times": ["r²SCAN and HSE06 on the channel's crystal in our DFT code (4 atoms): 11 s on 16 vCPUs (Intel Xeon).", "melt, quench and vibrations of the glass with PET-MAD, 6 runs (119 atoms): 2,211 to 2,917 s each on 4 vCPUs (AMD EPYC).", "r²SCAN relaxation of the glass in our DFT code, 6 runs (119 atoms): 170 to 788 s each on 16 vCPUs (Intel Xeon).", "levels of the glass in our DFT code, once with HSE06 and twice with dielectric-dependent PBE0, 6 runs (119 atoms): 222 to 330 s each on 16 vCPUs (AMD EPYC, Intel Xeon).", "melt and quench of the insulator on the channel with PET-MAD, 10 runs (312 atoms): 1,081 to 2,598 s each on 16 vCPUs (AMD EPYC, Intel Xeon).", "r²SCAN relaxation of the stack in our DFT code, 10 runs (402 atoms): 479 to 1,534 s each on 16 vCPUs (AMD EPYC, Intel Xeon)."]}